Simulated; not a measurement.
{"formula": "C19H17N3", "space_group": "P-1", "property": "relaxed structure and formation energy", "method": {"name": "r²SCAN+rVV10", "program": "dft", "known_error": "On molecular and organic crystals with hydrogen in our tests, none with a Hubbard U, it put 14 formation energies 0.1 eV per atom below their measured enthalpies, and made volumes 5% too small, on average. Its competing phases and elements may have used any of our builds. Put on one zero, their energies agreed within 0.13 meV per atom in nine of ten, but about one magnetic run in fifty ended in another state."}, "notes": ["The hull is built from a list of measured and predicted phases of these elements, in the same method. Most of those were relaxed by a learned potential and then loosely by DFT, which in a few left the potential's cell as it was.", "The formation energy leaves out zero-point energy, which matters with so much hydrogen.", "The cohesive energy is relative to free atoms, and not to free molecules.", "An organic compound can lie far above the hull and still keep, since its bonds change only over high barriers.", "The groups are judged by their atoms' distances, and leave out bonds to metals.", "A label such as C1 counts that element's sites, in the structure's order.", "The formation energy is relative to graphite, H₂ molecules and N₂ molecules.", "Our list of phases has no other structure of this formula, so none was compared."], "caution": "Some of these results are doubtful; see the notes after them.", "structure": {"cell": {"a": 9.1, "b": 9.558, "c": 9.473, "alpha": 101.81, "beta": 108.55, "gamma": 105.86}, "sites": [["C", "2i", -0.0273, 0.4628, 0.1923], ["C", "2i", 0.0385, 0.7166, 0.6128], ["C", "2i", 0.1045, 0.4097, 0.4297], ["C", "2i", 0.11, 0.504, 0.3345], ["C", "2i", 0.1683, 0.665, 0.8487], ["C", "2i", 0.1763, 0.7557, 0.7516], ["C", "2i", 0.1585, 0.1129, 0.1694], ["C", "2i", 0.1902, 0.0017, 0.2346], ["C", "2i", 0.2104, 0.1225, 0.6709], ["C", "2i", 0.2269, 0.2715, 0.7423], ["C", "2i", 0.2513, 0.1687, 0.0878], ["C", "2i", 0.3128, 0.9474, 0.2142], ["C", "2i", 0.3467, 0.0906, 0.659], ["C", "2i", 0.3453, 0.8236, 0.2752], ["C", "2i", 0.3719, 0.1098, 0.0748], ["C", "2i", 0.3815, 0.3895, 0.8015], ["C", "2i", 0.4031, 0.6683, 0.5077], ["C", "2i", 0.4817, 0.6423, 0.2095], ["C", "2i", 0.5028, 0.2076, 0.7197], ["H", "2i", -0.021, 0.5321, 0.1156], ["H", "2i", 0.0413, 0.7843, 0.5341], ["H", "2i", 0.0629, 0.1554, 0.1817], ["H", "2i", 0.0908, 0.03, 0.6263], ["H", "2i", 0.1198, 0.2958, 0.7509], ["H", "2i", 0.1229, 0.9562, 0.3009], ["H", "2i", 0.2085, 0.4356, 0.5385], ["H", "2i", 0.2726, 0.6962, 0.9595], ["H", "2i", 0.2295, 0.2545, 0.0335], ["H", "2i", 0.2868, 0.8561, 0.786], ["H", "2i", 0.3327, -0.0261, 0.6035], ["H", "2i", 0.3749, 0.6468, 0.6067], ["H", "2i", 0.3956, 0.5062, 0.857], ["H", "2i", 0.3608, 0.5504, 0.1611], ["H", "2i", 0.4456, 0.1479, 0.0097], ["H", "2i", 0.4755, 0.6009, 0.4793], ["H", "2i", 0.4788, 0.7891, 0.5426], ["N", "2i", 0.2237, 0.7383, 0.3005], ["N", "2i", 0.2487, 0.6349, 0.3759], ["N", "2i", 0.4032, 1.0022, 0.1363]], "relaxed_in": "r²SCAN+rVV10", "before_relaxation": {"source": "a measured one from the Crystallography Open Database", "space_group": "P-1", "cell": {"a": 9.189, "b": 9.501, "c": 10.119, "alpha": 99.16, "beta": 109.48, "gamma": 105.28}, "sites": [["C", "2i", 0.0015, 0.4643, 0.1927], ["C", "2i", 0.0343, 0.7111, 0.6232], ["C", "2i", 0.1073, 0.4117, 0.4213], ["C", "2i", 0.1269, 0.5024, 0.3297], ["C", "2i", 0.1388, 0.6596, 0.8491], ["C", "2i", 0.1576, 0.7485, 0.7575], ["C", "2i", 0.1749, 0.12, 0.1708], ["C", "2i", 0.207, 0.0086, 0.2342], ["C", "2i", 0.2071, 0.1348, 0.6722], ["C", "2i", 0.2217, 0.2779, 0.7398], ["C", "2i", 0.2573, 0.1697, 0.0872], ["C", "2i", 0.3199, 0.9473, 0.2105], ["C", "2i", 0.343, 0.1029, 0.6659], ["C", "2i", 0.3537, 0.8203, 0.2695], ["C", "2i", 0.3689, 0.1054, 0.0705], ["C", "2i", 0.3727, 0.3899, 0.801], ["C", "2i", 0.4005, 0.6713, 0.5102], ["C", "2i", 0.4904, 0.6408, 0.2044], ["C", "2i", 0.4967, 0.2148, 0.7277], ["H", "2i", 0.0122, 0.5228, 0.1288], ["H", "2i", 0.0463, 0.7702, 0.56], ["H", "2i", 0.0981, 0.1615, 0.1842], ["H", "2i", 0.1047, 0.0588, 0.6302], ["H", "2i", 0.1298, 0.2988, 0.7442], ["H", "2i", 0.1535, 0.9746, 0.2925], ["H", "2i", 0.1898, 0.4337, 0.513], ["H", "2i", 0.2219, 0.6833, 0.9408], ["H", "2i", 0.2377, 0.2452, 0.043], ["H", "2i", 0.2521, 0.8322, 0.7862], ["H", "2i", 0.3314, 0.0054, 0.6197], ["H", "2i", 0.358, 0.6936, 0.5828], ["H", "2i", 0.3829, 0.4872, 0.8464], ["H", "2i", 0.3885, 0.564, 0.1621], ["H", "2i", 0.4249, 0.1399, 0.0141], ["H", "2i", 0.4435, 0.5906, 0.5243], ["H", "2i", 0.4863, 0.7599, 0.5187], ["N", "2i", 0.2397, 0.7423, 0.3035], ["N", "2i", 0.2703, 0.6255, 0.3671], ["N", "2i", 0.4025, 0.996, 0.1301]]}}, "values": {"formation_energy_eV_per_atom": 0.037, "energy_above_hull_meV_per_atom": 216, "cohesive_energy_eV_per_atom": 5.11, "band_gap_eV": 1.96, "gap_is_direct": false, "least_direct_gap_eV": 1.98, "density_g_per_cm3": 1.34, "volume_Å3_per_atom": 9.13, "magnetic_order": "none", "covalent_groups_of_non_metals_per_formula_unit": {"C19H17N3": 1}, "dimensions_of_bonding": 0, "is_polar": false, "nearest_neighbours_Å": {"C–H": 1.08, "C–N": 1.3, "N–N": 1.36, "C–C": 1.38}, "neighbours": {"C1, C2, C3, C5, C6, C7, C8, C9, C10, C11, C13, C16 and C18": "1 H at 1.08 to 1.09 Å and 2 C at 1.38 to 1.41 Å (C–C–C 118 to 121°)", "C4, C12 and C14": "1 N at 1.30 to 1.39 Å and 2 C at 1.40 to 1.48 Å", "C15": "1 H at 1.09 Å, 1 N at 1.33 Å and 1 C at 1.39 Å (N–C–C 123°)", "C17": "3 H at 1.09 Å and 1 N at 1.45 Å", "C19": "3 C (2 at 1.40 and 1 at 1.48 Å)", "H1, H2, H3, H4, H5, H6, H7, H8, H9, H10, H11, H12, H13, H14, H15, H16 and H17": "1 C at 1.08 to 1.09 Å", "N1": "1 C at 1.30 Å and 1 N at 1.36 Å (C–N–N 120°)", "N2": "1 N at 1.36 Å and 2 C at 1.39 and 1.45 Å", "N3": "2 C at 1.33 and 1.34 Å (118° apart)"}, "lowest_mixture_of_other_formulas": [{"formula": "C", "share_of_atoms": 0.436}, {"formula": "NH3", "space_group": "P2_13", "share_of_atoms": 0.308, "formation_energy_eV_per_atom": -0.365, "structure_is_from": "the Materials Project"}, {"formula": "CH4", "space_group": "I-43m", "share_of_atoms": 0.256, "formation_energy_eV_per_atom": -0.258, "structure_is_from": "the Materials Project"}], "energy_above_that_mixture_meV_per_atom": 216}, "measured": ["Measured at 298 K: a = 9.189 Å, b = 9.501 Å, c = 10.119 Å, α = 99.16°, β = 109.48° and γ = 105.28° (Ghedini et al., Dalton transactions, 2004; COD 7013977). The relaxed volume is 7.9% smaller. In the measured cell, the relaxed fractional coordinates put every atom but H within 0.28 Å of its measured place, and every H within 0.63 Å. A measured place of H is often rough, above all where it was found with X-rays, which hardly see H and put it too near the atom that it is bonded to."], "notes_on_the_results": {"notes": ["DFT reaches this structure both by itself and after a learned potential has taken the relaxation's first steps. No distortion of lower symmetry was looked for, except any that an order of spins or orbitals brings, so the crystal may be unstable against one.", "Its volume ends 8% smaller and its cell's c ends 6% shorter than in the measured structure from which it began. The calculation leaves out thermal and zero-point expansion.", "The strongest bonds, judged by their lengths, form separate C₁₉H₁₇N₃ groups, and the shortest contact between those is H–H at 2.18 Å. Between atoms other than H it is C–C at 3.29 Å.", "No moments survive from a start with parallel spins.", "The band gap is indirect, from a point near k = (0.21, 0.01, 0.19) to a point near k = (0.37, 0.33, 0.05). At their nearest, the two edges' k-points lie 0.27 Å⁻¹ apart. The least direct gap lies at the zone-boundary point k = (0.5, 0, 0). Here k is in the reciprocal axes of the conventional cell.", "In our tests on crystals of molecules, so narrow a gap in r²SCAN+rVV10 was typically 25 to 40% narrower than HSE06's, which may itself be too narrow."]}, "run_times": {"relaxation_and_ground_state": ["The learned potential PET-MAD, first guess at the structure, which DFT may not use (78 atoms): 85 s on 4 vCPUs (AMD EPYC).", "r²SCAN+rVV10 single point, 2 runs (78 atoms, 18 k-points, spin-polarised): 33 to 48 s each on 16 vCPUs (Intel Xeon).", "r²SCAN+rVV10 relaxation, 5 runs (78 atoms): from 14 s (18 k-points, 2 steps) to 72 s (18 k-points, 14 steps) on 16 vCPUs (Intel Xeon), summing to 3.3 min.", "r²SCAN+rVV10 single point with band energies, 2 runs (78 atoms, 18 k-points): 24 s (bands at 23 k-points) and 62 s (bands at 80 k-points) on 16 vCPUs (Intel Xeon).", "Together these used 1.7 vCPU-hours."]}}